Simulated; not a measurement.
{"formula": "RbLiAl2Cl8", "space_group": "R-3", "property": "orbital make-up of the electronic states", "method": {"name": "r²SCAN+rVV10, with Löwdin's projections of the states", "program": "our DFT code", "known_error": "In our tests on 61 crystals, our DFT code and VASP agreed within 0.05 eV on a centre and 1 point on a share nine times in ten, but another choice of orbitals often changes a share by 10 to 60% of itself, and typically moves a centre by 0.1 eV, or by 0.3 for an early metal's d and 0.7 for a metal's p."}, "notes": ["Our DFT code projects the states on free atoms' orbitals, made orthogonal by Löwdin's method, and our own script averages over energy, so counts and shares are approximate.", "A shell's centre is the mean energy of the middle 80% of its filled states, over all its element's atoms, and its marks are the means around their 10% and 90% points. Its count includes its share of the bonds, so a formally empty shell has one too.", "Energies are from the valence-band top, and states are counted down to −17 eV. A shell may have gaps between its marks, so its centre is a mean and needn't be a level. Weight in a distant band can pull a mark far out, and the centre too.", "The shares of the highest filled and the lowest empty state are means over any states that are degenerate with them. Those within 0.3 eV can differ, since a flatter band nearby can outweigh that state.", "These states are calculated without spin–orbit coupling, which would split Rb 4p.", "The remaining notes are on the crystal's structure and ground state.", "The gap of a halide in r²SCAN+rVV10 is typically 25 to 35% too narrow, by our tests."], "caution": "Some of these results are doubtful; see the notes after them.", "structure": {"cell": {"a": 6.226, "c": 26.7}, "sites": [["Rb", "3a", 0, 0, 0], ["Li", "3b", 0, 0, 0.5], ["Al", "6c", 0, 0, 0.2474], ["Cl", "6c", 0, 0, 0.3278], ["Cl", "18f", -0.0023, 0.3282, 0.2235]], "relaxed_in": "r²SCAN+rVV10", "starting_structure": "a calculated one from the Alexandria database"}, "values": {"filled_shells": {"Rb 4p": {"electrons_per_atom": 6.0, "centre_eV": -8.3, "lower_mark_eV": -8.3, "upper_mark_eV": -8.3}, "Al 3p": {"electrons_per_atom": 1.5, "centre_eV": null, "lower_mark_eV": null, "upper_mark_eV": -1.6}, "Cl 3p": {"electrons_per_atom": 5.5, "centre_eV": -1.25, "lower_mark_eV": -3.1, "upper_mark_eV": -0.1}}, "shares_within_0.3_eV_of_the_valence_band_top_percent": {"Cl 3p": 99, "the rest": 1}, "shares_within_0.3_eV_of_the_conduction_band_bottom_percent": {"Cl 3p": 9, "Al 3p": 1, "the rest": 90}, "shares_of_the_highest_filled_state_percent": {"Cl 3p": 99, "the rest": 1}, "shares_of_the_lowest_empty_state_percent": {"Cl 3p": 7, "Al 3p": 1, "the rest": 92}}, "ground_state": {"method": "r²SCAN+rVV10", "program": "our DFT code", "energy_above_hull_meV_per_atom": 0, "magnetic_order": "none"}, "notes_on_the_results": {"notes": ["Part of Al 3p lies far down, among the s bands, which pull its lower mark down to −13.6 eV, and can pull its centre too, which comes out at −7.05 eV, so neither is given as a value.", "The highest energy at which Rb 4p holds most of the states is −8.23 eV, and the next band begins 4.00 eV above that.", "The rest of the states lies in shells that aren't named, such as most elements' outer s, or in no orbital, as between the atoms. At the conduction-band bottom it is so large that the named shells are a poor description. Most metals' empty p shells aren't projected on, so their neighbours' counts and shares take in part of that weight."]}, "run_times": {"this_property": ["Our DFT code, r²SCAN+rVV10 single point with density of states (12 atoms, 5×5×5 k-mesh, 11×11×11 k-mesh for the density of states): 21 s on 16 vCPUs (AMD EPYC)."]}}